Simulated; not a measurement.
{"material": "amorphous Zr₆₅W₁₄Cu₁₂Si₉", "nominal_atomic_percent": {"Cu": 12.0, "Si": 9.0, "W": 14.0, "Zr": 65.0}, "how_its_cells_were_made": "The learned potential PET-MAD-S 1.6 cooled 6 melts of about 100 atoms (starting temperature 2500 to 2900 K) at 28 to 31 K/ps, with its pressure corrected to DFT's, to 45% of their starting temperature, and then to 300 K in a few ps. VASP, in r²SCAN at one k-point, without spin, then relaxed each glass's atoms and volume at 0 K. So fast a quench leaves more disorder than a real glass has, and the composition may really crystallise or unmix.", "cell": "Number 6 of 6. One cell's values scatter about the glass's.", "atoms_in_the_cell": {"Cu": 12, "Si": 9, "W": 14, "Zr": 65}, "structure": {"method": "A learned potential's quench, relaxed in r²SCAN by VASP.", "cubic_cell_side_angstrom": 12.592, "positions_angstrom": {"Cu": [[7.21, 11.89, 0.35], [0.16, 11.29, 2.2], [2.91, 4.84, 11.67], [0.8, 3.52, 11.17], [1.67, 9.22, 11.03], [4.66, 4.13, 8.03], [5.06, 5.62, 3.56], [4.68, 8.64, 2.02], [9.63, 10.87, 6.73], [11.92, 0.96, 3.43], [2.95, 7.92, 7.51], [3.01, 7.4, 9.88]], "Si": [[10.36, 7.09, 8.34], [2.01, 12.17, 1.17], [3.87, 3.78, 2.2], [1.46, 0.26, 5.49], [8.97, 7.37, 0.28], [8.31, 2.41, 6.77], [3.21, 9.89, 8.99], [6.64, 5.45, 8.25], [5.29, 10.27, 3.7]], "W": [[10.2, 0.43, 11.97], [9.74, 6.6, 5.73], [6.96, 8.11, 11.39], [6.85, 1.69, 4.81], [11.35, 6.97, 3.92], [0.91, 6.75, 2.47], [8.12, 0.08, 7.76], [3.23, 6.32, 1.5], [0.7, 10.73, 9.19], [11.91, 11.31, 4.72], [0.23, 2.96, 8.54], [8.01, 0.05, 10.25], [0.34, 9.16, 3.84], [8.19, 4.6, 0.1]], "Zr": [[6.29, 6.5, 1.09], [7.79, 1.78, 0.25], [9.38, 4.6, 7.89], [12.22, 10.96, 12.03], [12.05, 12.33, 7.35], [12.12, 5.1, 6.9], [2.01, 5.21, 8.9], [4.57, 11.23, 1.13], [2.53, 11.08, 3.68], [5.88, 10.49, 11.07], [2.38, 4.95, 4.16], [9.54, 9.37, 4.2], [1.61, 10.18, 6.45], [7.86, 7.68, 7.06], [2.04, 1.73, 3.23], [4.41, 6.1, 6.37], [5.15, 5.55, 10.47], [11.65, 5.36, 10.06], [7.12, 10.81, 5.78], [7.38, 3.09, 9.85], [4.15, 8.21, 12.06], [5.51, 3.69, 0.0], [4.46, 0.05, 5.28], [8.84, 6.36, 2.84], [4.66, 3.12, 4.85], [0.55, 7.9, 8.79], [7.05, 3.72, 2.65], [11.37, 9.02, 6.63], [3.21, 8.04, 4.02], [10.32, 3.06, 11.46], [1.22, 4.17, 1.12], [11.15, 8.59, 1.49], [7.29, 12.28, 2.99], [10.48, 11.23, 9.48], [5.49, 8.07, 8.95], [10.15, 11.76, 2.05], [8.39, 6.23, 10.26], [5.36, 0.88, 11.1], [5.06, 1.33, 2.28], [12.46, 1.35, 0.75], [5.47, 11.58, 8.45], [9.48, 0.41, 5.04], [0.26, 0.84, 10.25], [9.11, 10.26, 12.04], [6.54, 7.78, 4.32], [2.6, 0.1, 8.14], [8.1, 9.79, 9.09], [11.0, 5.49, 0.8], [2.82, 11.74, 11.14], [2.91, 1.93, 0.17], [7.1, 4.74, 5.67], [5.61, 1.75, 7.55], [11.94, 2.18, 5.86], [1.05, 6.83, 12.01], [9.95, 2.47, 2.18], [7.35, 9.28, 1.66], [12.27, 4.11, 3.61], [4.63, 9.53, 6.26], [10.94, 8.3, 10.87], [3.16, 2.59, 9.82], [9.61, 3.89, 4.77], [1.06, 7.12, 5.76], [10.16, 1.74, 8.67], [1.9, 9.3, 1.22], [2.3, 2.86, 6.63]]}}, "density": {"method": "The volume that VASP's r²SCAN gave after the learned potential's quench.", "known_error": "Against 31 measured amorphous metals it was 3% high on average, and its root-mean-square error in a change was 9%.", "g_per_cm3": 7.92}, "resistivity": {"method": "Calculated by the Kubo–Greenwood formula, in r²SCAN without spin, by our plane-wave PAW DFT code, at 500 eV on a shifted 3×3×3 mesh. The formula's delta function is broadened to a half-width of 0.1 eV at 1/e of its height. The conductivity is averaged over the axes. The structure is VASP's relaxed one, with no thermal motion, so the temperature enters only by the Fermi function. Spin–orbit coupling, localisation beyond the cell, and a real sample's impurities, voids and surfaces are left out.", "known_error": "It narrowly missed our bar on 93 measured amorphous metals with under 40% of Mn, Fe and Co. It was about 10% low on average, and the root-mean-square error of the logarithm was 26% (32% among films), against 53% for one constant. By a split made afterwards, the 71 that are based on transition metals give 21% against 28%, with 83% of clearly different pairs in the right order, where our bar is 85%. All ten that measure over 300 µΩ cm came out at 0.4 to 0.7 of that. Only one of the 93 held nitrogen, and none was a boride or phosphide of an early transition metal.", "cautions": ["Some of these results are doubtful; see the notes after them."], "at_300_k_microohm_cm": 172.0, "at_other_broadenings_microohm_cm": {"0.05 eV": 179.0, "0.2 eV": 165.0, "0.4 eV": 157.0}, "notes_on_the_results": {"cautions": ["In this cell, the program found no broadening at which the conductivity is level at 300 K.", "Among the checked alloys that were calculated at 100 to 200 µΩ cm, one constant did as well as this method (22%), so a small difference from another such alloy may not be real."]}}, "density_of_states": {"method": "Our sums over the same levels, in r²SCAN without spin, by our plane-wave PAW DFT code, each broadened by exp(−x²/s²) with s = 0.15 eV, and counting both spins.", "known_error": "It wasn't checked against measurements. A measured Sommerfeld coefficient is larger than the bare one, by the electrons' coupling to vibrations and spins.", "at_the_fermi_level_per_ev_and_atom": 0.86}, "run_times": ["r²SCAN ground state and Kubo–Greenwood sums in our DFT code (100 atoms): 324 s on 16 vCPUs (AMD EPYC)."]}